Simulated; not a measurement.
{"formula": "BaCdOS", "space_group": "P6_3mc", "property": "effective masses", "method": {"name": "r²SCAN without spin–orbit coupling or phonons, as the bare bands' conductivity masses, averaged over each edge's carriers at 300 K", "program": "The DFT code and BoltzTraP2 26.3.1", "known_error": "We have no test on bands as narrow as its holes', whose masses depend strongly on the functional, and whose real carriers often hop as small polarons, while in our tests the electrons' masses of 12 semiconductors were 8% off HSE06's."}, "notes": ["A carrier's mass is the harmonic mean over directions.", "The distance to the next band is the least at one k-point, among the states within 0.1 eV of the edge.", "The remaining notes are on the crystal's structure and ground state.", "The gap of an oxide of Zn, Cd, In or tetravalent Sn in r²SCAN is often half the real one."], "values": {"electron_mass_mₑ": 0.29, "electron_masses_by_direction_mₑ": {"in the ab plane": 0.24, "along c": 0.49}, "electron_density_of_states_mass_mₑ": 0.29, "effective_density_of_conduction_states_at_300_K_per_cm3": 4e+18, "conduction_bottom_at": "Γ", "distance_to_the_next_conduction_band_eV": 0.44, "hole_mass_mₑ": 3.5, "hole_masses_by_direction_mₑ": {"in the ab plane": 4.1, "along c": 2.8}, "hole_density_of_states_mass_mₑ": 7.0, "effective_density_of_valence_states_at_300_K_per_cm3": 4.6e+20, "valence_top_at": "Γ", "distance_to_the_next_valence_band_eV": 0.0}, "structure": {"cell": {"a": 4.215, "c": 12.425}, "sites": [["Ba", "2b", "1/3", "2/3", 0], ["Cd", "2a", 0, 0, 0.2328], ["O", "2a", 0, 0, 0.0618], ["S", "2b", "1/3", "2/3", 0.3058]], "relaxed_in": "r²SCAN", "starting_structure": "a calculated one, made by putting other elements into a structure from the Materials Project or the Crystallography Open Database and relaxing it with the learned potential PET-OMat"}, "ground_state": {"method": "r²SCAN", "program": "dft", "energy_above_hull_meV_per_atom": 0, "magnetic_order": "none"}, "run_times": {"this_property": ["r²SCAN single point with band energies, 2 runs (8 atoms, 72 k-points): 12 s (bands at 8 k-points) and 22 s (bands at 42 k-points) on 4 vCPUs (Intel Xeon).", "r²SCAN single point with band energies, 4 runs (8 atoms, 72 k-points): from 5 s (bands at 195 k-points) to 20 s (bands at 320 k-points) on 16 vCPUs, summing to 52 s.", "BoltzTraP2, band interpolation and Boltzmann transport (8 atoms, 8 bands, 388 irreducible k-points): 32 s on 4 vCPUs (Intel Xeon).", "Together these used 18 vCPU-minutes."]}}